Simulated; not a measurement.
{"formula": "MoNi4", "space_group": "I4/m", "property": "relaxed structure and formation energy", "method": {"name": "r²SCAN", "program": "dft", "known_error": "On alloys and other crystals with few anions or none in our tests, it missed measured formation enthalpies by 0.05 eV per atom and volumes by 1.5% on average."}, "notes": ["A learned potential took the relaxation's first steps, and DFT finished it. No distortion of lower symmetry was looked for, except any that an order of spins or orbitals brings, so the crystal may be unstable against one.", "The hull is built from a list of measured and predicted phases of these elements, in the same method. Most of those were relaxed by a learned potential and then loosely by DFT, which in a few left the potential's cell as it was.", "In our tests the cohesive energies of 22 transition metals missed by 0.4 eV per atom on average, and a compound carries its elements' errors in proportion.", "The states at the Fermi level are averaged over about 0.1 eV.", "The formation energy is relative to bcc Mo and ferromagnetic fcc Ni.", "Our list of phases has no other structure of this formula, so none was compared."], "structure": {"cell": {"a": 5.673, "c": 3.52}, "sites": [["Mo", "2a", 0, 0, 0], ["Ni", "8h", 0.1988, 0.4008, 0]], "relaxed_in": "r²SCAN", "before_relaxation": {"source": "a measured one from the Crystallography Open Database", "space_group": "I4/m", "cell": {"a": 5.72, "c": 3.564}, "sites": [["Mo", "2a", 0, 0, 0], ["Ni", "8h", 0.2, 0.4, 0]]}}, "values": {"formation_energy_eV_per_atom": -0.038, "energy_above_hull_meV_per_atom": 6, "cohesive_energy_eV_per_atom": 4.89, "band_gap_eV": 0.0, "states_at_fermi_level_per_eV_per_atom": 1.06, "unenhanced_sommerfeld_coefficient_mJ_per_K2_per_mol_of_atoms": 2.51, "density_g_per_cm3": 9.7, "volume_Å3_per_atom": 11.33, "magnetic_order": "none", "dimensions_of_bonding": 3, "is_polar": false, "nearest_neighbours_Å": {"Ni–Ni": 2.5, "Mo–Ni": 2.52}, "neighbours": {"Mo": "12 Ni (8 at 2.52 and 4 at 2.54 Å) [cuboctahedron]", "Ni": "9 Ni (4 at 2.50, 3 at 2.52 and 2 at 2.54 Å) and 3 Mo (2 at 2.52 and 1 at 2.54 Å) [cuboctahedron]"}, "shortest_distances_of_other_pairs_Å": {"Mo–Mo": 3.52}, "lowest_mixture_of_other_formulas": [{"formula": "MoNi3", "space_group": "Pmmn", "share_of_atoms": 0.8, "formation_energy_eV_per_atom": -0.054, "structure_is_from": "the Materials Project"}, {"formula": "Ni", "share_of_atoms": 0.2}], "energy_above_that_mixture_meV_per_atom": 6}, "measured": ["Measured at an unlisted temperature: a = 5.720 Å and c = 3.564 Å (Journal of Applied Physics 12, 315, 1944; COD 1523776). Cells that old were often given in kX units, and so may be 0.2% too short. The relaxed volume is 2.9% smaller. In the measured cell, the relaxed fractional coordinates put every atom within 0.01 Å of its measured place.", "The measured resistivity is 48 μΩ cm, of which 8 μΩ cm remains at 4 K, at 298 K, on a slowly cooled, ordered sample (Lei et al., 1985).", "Measured: volume 11.66 Å³/atom (diffraction)."], "notes_on_the_results": {"notes": ["The relaxed crystal is itself among the listed phases, one from the Materials Project, and the Materials Project or the COD lists a sample in its space group.", "No lower state came from starting with parallel or opposed spins."]}, "run_times": {"relaxation_and_ground_state": ["r²SCAN single point, 15 runs: from 3 s (5 atoms, 648 k-points, light settings) to 2.7 min (5 atoms, 648 k-points, spin-polarised, light settings) on 4 vCPUs (Intel Xeon), summing to 11 min.", "r²SCAN single point, 2 runs (10 atoms, 324 k-points, spin-polarised, light settings): 21 to 23 s each on 16 vCPUs (Intel Xeon).", "r²SCAN relaxation (5 atoms, 768 k-points, 6 steps): 2.1 min on 4 vCPUs (Intel Xeon).", "r²SCAN single point with band energies (5 atoms, 768 k-points, bands at 537 k-points): 17 s on 4 vCPUs (Intel Xeon).", "Together these used 65 vCPU-minutes."]}}